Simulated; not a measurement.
{"formula": "Sn2SiSe4", "space_group": "Cm", "property": "band gap under pressure", "method": {"name": "r²SCAN+rVV10, from cells of slightly less and more volume with the shape and atoms relaxed, at 0 K", "program": "dft", "known_error": "In our tests of r²SCAN on nine mostly stiff crystals without moments, the gap's dE/d ln V was on average 1.0 eV from the measured one and its dE/dP 7 meV per GPa, though a soft crystal's error per GPa can be many times that."}, "notes": ["The slopes leave out spin–orbit coupling, which can change them."], "caution": "Some of these results are doubtful; see the notes after them.", "structure": {"cell": {"a": 9.694, "b": 7.679, "c": 6.364, "beta": 119.41}, "sites": [["Sn", "4b", 0, 0.2265, 0], ["Si", "2a", 0.3658, 0, 0.4636], ["Se", "2a", 0.3407, 0, 0.0827], ["Se", "2a", 0.6084, 0, 0.8192], ["Se", "4b", 0.257, 0.2567, 0.4721]], "relaxed_in": "r²SCAN+rVV10", "starting_structure": "a calculated one from the Alexandria database"}, "values": {"gap_slope_with_pressure_meV_per_GPa": null, "gap_slope_with_log_volume_eV": null, "least_direct_gap_slope_with_log_volume_eV": 5.65, "hydrostatic_bulk_modulus_GPa": 18.9}, "ground_state": {"method": "r²SCAN+rVV10", "program": "dft", "energy_above_hull_meV_per_atom": 81, "band_gap_eV": 0.53, "band_gap_with_spin_orbit_eV": 0.45, "magnetic_order": "none"}, "notes_on_the_results": {"notes": ["With 2% less and more volume (steps of 0.02 in ln V), and the shape and atoms relaxed, the pressure changes by +0.41 and −0.34 GPa, which is a bulk modulus of 18.9 GPa. Each 1% of volume changes a by 0.57%, b by 0.24% and c by 0.23%, and the angles too.", "The r²SCAN+rVV10 gap changes by −59 meV when squeezed and by +43 meV when stretched. Those make no single slope, as the bottom of the conduction bands moves to another k-point when squeezed. The squeezed side alone gives a dE/d ln V of 2.97 eV and the stretched side 2.15, and neither counts as a result.", "The least direct gap changes by −112 meV when squeezed and by +114 meV when stretched, so its dE/d ln V is 5.65 eV and its dE/dP is −298.8 meV per GPa.", "Its elastic constants didn't settle whether the structure is mechanically stable, and these results are for it with its symmetry kept.", "The remaining notes are on the crystal's structure and ground state.", "Another structure of this formula, one built by analogy with a form of Pb₂SiSe₄, in space group P2_1/c, lies 77 meV per atom below the crystal.", "At its size, the gap in r²SCAN+rVV10 is typically 20 to 40% too narrow, by our tests, and can be under half the real one."]}, "run_times": {"this_property": ["r²SCAN+rVV10 relaxation in a fixed cell, 7 runs (7 atoms, 180 k-points): from 19 s (4 steps) to 39 s (6 steps) on 16 vCPUs (Intel Xeon), summing to 3.4 min.", "r²SCAN+rVV10 single point with band energies, 3 runs (7 atoms, 5×5×5 k-mesh, bands at 69 k-points): 10 s each on 16 vCPUs (Intel Xeon), summing to 30 s.", "Together these used 62 vCPU-minutes."]}}